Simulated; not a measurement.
{"formula": "Zr3N4", "space_group": "Pnma", "property": "point defect", "of": {"defect": "interstitial N"}, "method": {"name": "r²SCAN supercell at one k-point, searched from several starting structures in PBEsol, relaxed in VASP, given its energies by single points in our DFT code, corrected for its size, and set against HSE06's band edges", "program": "VASP 6.6.1 for the supercells' structures, with our DFT code for their energies, our DFT code for the band edges and the permittivity, and pydefect 0.10.1 for the correction", "known_error": "This sort of defect wasn't checked systematically, but donors' levels deeper than 0.1 eV were 0.4 eV from measured ones on average, and anion vacancies' 0.6 eV; formation energies were 0.5 eV off for Schottky and Frenkel pairs, nearly all in halides, and a like calculation of neutral oxygen vacancies was 0.8 eV off. All those tests but the oxygen vacancies' had VASP's energies for the supercells, and not our DFT code's. The cells weren't relaxed again in our DFT code, which would usually change the energies only slightly. A capture's relaxation and emission peak are more sensitive to that."}, "notes": ["Charges from +3 to −3 were calculated, in a supercell of 84 atoms whose images lie 9.8 Å apart. There, at one mean-value k-point, away from Γ, VASP relaxed 28 defect structures with PBEsol, and then, with r²SCAN, the best at each charge that the defect held. A relaxation stops, often at its first step in the second functional, once it is predicted to gain under 4 meV more in the first or 8 meV in the second, and that gain is counted. One that runs out of steps may have up to 50 meV left. The size correction (after Kumagai and Oba) uses a static permittivity of 46 to 70 by axis.", "The remaining notes are on the crystal's structure and ground state.", "The gap in r²SCAN is typically 20 to 30% too narrow, by our tests."], "caution": "Some of these results are doubtful; see the notes after them.", "structure": {"cell": {"a": 9.797, "b": 3.282, "c": 10.817}, "sites": [["Zr", "4c", 0.0691, 0.25, 0.1249], ["Zr", "4c", 0.1069, 0.25, 0.5935], ["Zr", "4c", 0.2308, 0.25, 0.8529], ["N", "4c", 0.006, 0.25, 0.7745], ["N", "4c", 0.2624, 0.25, 0.2151], ["N", "4c", 0.3567, 0.25, 0.4819], ["N", "4c", 0.397, 0.25, 0.9723]], "relaxed_in": "r²SCAN", "starting_structure": "a calculated one from the Materials Project"}, "values": {"host_band_gap_eV": 1.98, "stable_charges": [3, 2, 1, -1, -3], "further_charges_may_be_stable": true, "transition_levels": [{"charges": "+3/+2", "above_valence_band_eV": 0.52, "below_conduction_band_eV": 1.46}, {"charges": "+2/+1", "above_valence_band_eV": 0.53, "below_conduction_band_eV": 1.46}, {"charges": "+1/-1", "above_valence_band_eV": 1.05, "below_conduction_band_eV": 0.93}, {"charges": "-1/-3", "above_valence_band_eV": 1.78, "below_conduction_band_eV": 0.2}], "formation_energy_with_fermi_level_at_valence_band_top_eV": {"+3": 1.5, "+2": 2.02, "+1": 2.55, "0": 3.88, "-1": 4.66, "-2": 7.26, "-3": 8.23}, "formation_energy_with_fermi_level_in_mid_gap_eV": 3.54, "growth_for_these_energies": {"chemical_potentials_from_elements_at_0_K_eV": {"N": -0.79}, "in_equilibrium_with": ["solid Zr₄N₅ from OQMD"]}, "unpaired_electrons": {"+3": 0, "+2": 1, "+1": 0, "-1": 0, "-3": 0}, "capture_of_a_carrier": {"charge_before": 0, "captures": "electron", "zero_phonon_line_eV": 1.2, "relaxation_energy_eV": 0.52, "mean_phonon_energy_meV": 68, "huang_rhys_factor": 7.6, "classical_barrier_to_nonradiative_capture_eV": 0.22, "emission_peak_if_radiative_eV": 0.68, "emission_width_at_300_K_eV": 0.48}}, "ground_state": {"method": "r²SCAN", "program": "our DFT code", "energy_above_hull_meV_per_atom": 0, "magnetic_order": "none"}, "notes_on_the_results": {"notes": ["Aligned by the mean electrostatic potential, HSE06's valence-band top lies 0.42 eV below r²SCAN's, and its conduction-band bottom 0.15 eV above r²SCAN's, whose gap is 1.41 eV with the supercell's settings. Unless it is said below, a deep level stays put while those edges move, so its depth changes by that edge's shift.", "The formation energies and levels are from single points in our DFT code with r²SCAN, at the same k-point, on the structures that VASP relaxed: the perfect cell's and the defect's at charges of +3, +2, +1, 0, −1, −2 and −3. The elements' energies are our DFT code's too, as the chemical potentials are. The structures, the spins, the orbitals that decide which states count and the relaxation that follows a capture are VASP's. So are r²SCAN's own gap and band edges above.", "The level (+1/−1) takes more than one electron at once (negative U), and there the charge 0 lies 0.27 eV higher. The level (−1/−3) takes more than one electron at once (negative U), and there the charge −2 lies 0.81 eV higher.", "At a charge of −3, it has 5 Zr at 2.14 to 2.39 Å and 5 N at 2.40 to 2.55 Å. At a charge of −1, it has 1 N at 1.43 Å. At a charge of +1, it has 2 N at 1.47 to 1.51 Å. At a charge of +2, with one unpaired electron and 51% of the atoms' spin on two N, it has 2 N at 1.39 to 1.47 Å. At a charge of +3, it has 2 N at 1.35 Å.", "By these energies the crystal can't form from N₂ at 1000 K and 1 bar (−1.03 eV for N), so the growth that needs the least of that gas is taken, whether or not it is the best. From its element at 0 K, whatever else that would form, it costs 0.79 eV less.", "At a charge of 0 the defect can capture an electron from the conduction-band bottom, which frees 1.20 eV. The atoms then move, by 1.8 amu^½ Å in mass-weighted distance, and give 0.52 eV to phonons, so the emission peaks at 0.68 eV. Of that relaxation, 0.15 eV is the correction for the cell's size, mostly for the ions' polarisation beyond it. The motion and its forces are only those within the cell. By the forces that set off that motion, the phonons' mean energy is 68 meV, and so the Huang–Rhys factor is 7.6. That makes the band 0.45 eV wide at half its height in the cold, and 0.48 eV at 300 K. The two states' parabolas cross 0.22 eV up, which is the classical barrier to capture without light. Any error in HSE06's gap passes into these energies. This capture is at the level (0/−1), 0.79 eV above the valence-band top and 1.20 eV below the conduction-band bottom. That isn't among the levels above, since the state at a charge of 0 misses being stable by 0.27 eV where it comes nearest. In that state, with one unpaired electron and 63% of the atoms' spin on two N, it has 1 N at 1.36 Å. Stiff modes rule the phonons' mean energy, so the Huang–Rhys factor is a lower bound. In our tests in GaN, this method's emission peaks were 0.15 to 0.9 eV too low.", "That near the conduction-band bottom, and at so high a charge, (−1/−3) may not lie in the gap at all, given the error of the correction for the cell's size. The search stops at a charge of +3, though the defect has more electrons to lose. So a level may be missing, and the formation energy too high where the Fermi level is low.", "The charge +2 is stable by only 0.01 eV, which is within this method's error, so it may not be stable at all. Each charge's spin was chosen in PBEsol, at a k-point that splits degenerate levels, so a higher one may be the true one. Only its likeliest places were calculated, so a lower one may have been missed. Only the nearest neighbours are listed, so longer bonds may be left out."]}, "run_times": {"this_property": ["Our DFT code, r²SCAN single point, 9 runs: from 14 s (28 atoms, 32 k-points) to 94 s (85 atoms, 1 k-point, spin-polarised, charged cell) on 4 vCPUs, summing to 7.8 min.", "Our DFT code, HSE06 single point with band energies (28 atoms, 48 k-points, bands at 1 k-point): 4.0 min on 16 vCPUs (AMD EPYC).", "Our DFT code, r²SCAN single point with band energies (28 atoms, 81 k-points, bands at 4 k-points): 9 s on 16 vCPUs (AMD EPYC).", "Our DFT code, r²SCAN DFPT Γ-point phonons, permittivity and Born charges with their ground state (28 atoms, 84 k-points, further k-points of its own for the field's response): 3.0 min on 16 vCPUs (AMD EPYC).", "pydefect, finite-size charge corrections, 34 runs: 2 to 3 s each on 4 vCPUs (AMD EPYC), summing to 86 s.", "Its runs, timed or not, include those on the perfect crystal, and any on an element, but not those behind its hull of competing phases."]}}